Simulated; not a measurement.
{"formula": "CsCrP2SeS6", "space_group": "C2", "property": "refractive index and optical absorption", "method": {"name": "r²SCAN+rVV10 by independent particles, moved to HSE06's gap, without excitons, local fields, phonons or spin–orbit coupling", "program": "dft", "known_error": "We have no test on magnets, and in our tests on 54 other crystals with direct gaps over 1.2 eV, it missed the refractive index measured below the gap by 3% on average."}, "notes": ["In a magnet one shift for all transitions is crude, and those within an ion's own shell, which colour many such crystals, are missing.", "HSE06 can open a false gap in a magnetic chalcogenide, pnictide or intermetallic compound of V, Cr, Fe, Co or Ni that is really a metal, or make a real gap far too wide: in one of our tests three times the measured one.", "The onsets share the error of HSE06's gap. In our tests on 44 magnetic insulators of 3d metals, HSE06 missed the measured gap, mostly an edge of absorption, by 0.7 eV on average, and was usually too wide.", "The remaining notes are on the crystal's structure and ground state.", "Without a U, the gap in r²SCAN+rVV10 of a compound with moments on an open d shell can be several times too narrow.", "r²SCAN+rVV10 can choose the wrong magnetic order, or give one to a crystal that really has none."], "values": {"refractive_index_at_long_wavelengths": 2.26, "electronic_permittivity": 5.1, "refractive_index_at_589_nm": 2.38, "refractive_index_at_589_nm_by_polarisation": {"perpendicular to the ab plane": 2.21, "along b": 2.43, "along a": 2.49}, "birefringence_at_long_wavelengths": 0.216, "birefringence_at_589_nm": 0.28, "abbe_number": 13, "onset_of_direct_absorption_at_1_per_μm_eV": 3.16, "onset_above_band_gap_eV": 0.1, "onset_of_direct_absorption_at_10_per_μm_eV": 3.68, "direct_absorption_at_589_nm_per_μm": 0, "efficiency_of_an_ideal_solar_cell_0.5_μm_thick_by_direct_absorption_percent": 2.9}, "structure": {"cell": {"a": 8.749, "b": 9.496, "c": 6.854, "beta": 96.82}, "sites": [["Cs", "2a", 0, 0, 0], ["Cr", "2b", 0, 0.6044, 0.5], ["P", "4c", 0.205, 0.2548, 0.577], ["Se", "2b", 0, 0.1069, 0.5], ["S", "4c", 0.1404, 0.4298, 0.7119], ["S", "4c", 0.1556, 0.6335, 0.2333], ["S", "4c", 0.1788, 0.7768, 0.6593]], "relaxed_in": "r²SCAN+rVV10", "starting_structure": "a calculated one from the Open Quantum Materials Database"}, "ground_state": {"method": "r²SCAN+rVV10", "program": "dft", "energy_above_hull_meV_per_atom": 1, "magnetic_order": "antiferromagnetic"}, "notes_on_the_results": {"notes": ["Every transition is moved up by 1.01 eV, which makes the least direct gap 3.11 eV, as in HSE06. The band gap in HSE06 is 3.07 eV, and without phonons nothing is absorbed between the two.", "The transition across r²SCAN+rVV10's least direct gap is weak: its Kane energy 2|p|²/m is 0.04 eV, as a mean over polarisations. The first transition at that point whose mean Kane energy is 1 eV or more lies 1.06 eV higher.", "Some polarisation reaches 1 per μm at 3.13 eV, and at 3.32 eV all of them do, a spread of 0.19 eV. The first polarisation lies at 19° from a and the last at 23° from c, 79° apart.", "Up to 10 eV, the mean ε₂, smoothed by 0.1 eV, has peaks of 5.4 at 4.6 eV, 5.1 at 5.9 eV and 5.7 at 9.6 eV.", "Sunlight (AM1.5G) offers 1.5 mA/cm² above the band gap of 3.07 eV, of which a film 500 nm thick on a mirror, with no reflection at its front, absorbs 1.2. With only the radiative loss of a perfect absorber with that gap, a film's efficiency would be 2.9%."]}, "run_times": {"this_property": ["HSE06 single point with band energies (22 atoms, 16 k-points, bands at 5 k-points, spin-polarised): 60 s on 32 vCPUs (Intel Xeon).", "r²SCAN+rVV10 single point with independent-particle optics (22 atoms, 72 k-points, 197 bands, k·p interpolation between the k-points, spin-polarised): 2.9 min on 16 vCPUs (Intel Xeon).", "r²SCAN+rVV10 single point with independent-particle optics (22 atoms, 72 k-points, 1 k-point for the optics, 49 empty bands, spin-polarised): 2.1 min on 16 vCPUs (Intel Xeon).", "Together these used 1.9 vCPU-hours."]}}